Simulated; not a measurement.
{"formula": "SrSc4O6", "space_group": "Cmcm", "property": "band gap", "method": {"name": "HSE06, without phonons or spin–orbit coupling", "program": "dft", "known_error": "In our tests HSE06 closed several narrow gaps, of up to 0.3 eV, and an optical one of 0.75 eV. A zero can also be false where the real crystal has a lower symmetry."}, "notes": ["The calculation keeps the crystal's symmetry, so it could miss a gap that needs orbitals or charges to order, or atoms to pair."], "values": {"band_gap_eV": 0.0}, "structure": {"cell": {"a": 3.161, "b": 10.436, "c": 16.064}, "sites": [["Sr", "4c", 0, 0.1549, 0.25], ["Sc", "8f", 0, 0.0986, 0.6319], ["Sc", "8f", 0, 0.363, 0.5421], ["O", "4a", 0, 0, 0], ["O", "4c", 0, 0.8331, 0.25], ["O", "8f", 0, 0.2722, 0.0853], ["O", "8f", 0, 0.4655, 0.6531]], "relaxed_in": "r²SCAN", "starting_structure": "a calculated one from the Alexandria database"}, "ground_state": {"method": "r²SCAN", "program": "dft", "energy_above_hull_meV_per_atom": 78, "band_gap_eV": 0.0, "magnetic_order": "none"}, "run_times": {"this_property": ["HSE06 single point with band energies (22 atoms, 54 k-points, bands at 9 k-points): 3.2 min on 16 vCPUs (AMD EPYC)."]}}